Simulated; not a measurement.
{"formula": "Co2TaAl", "space_group": "Fm-3m", "property": "surface energy and work function", "of": {"face": "(1 1 1)", "termination": "half a plane of Al, with Co at 0.86 Å beneath it as cut"}, "method": {"name": "r²SCAN on a slab", "program": "dft", "known_error": "In our r²SCAN tests on four faces of Fe and Ni, work functions were 0.25 to 1.0 eV too low, and Fe's mean surface energy matched measurement; other magnets' are untested."}, "notes": ["The slab was started in the crystal's magnetic order, and no other was tried at the face.", "The surface stress is rough: in our test on one face of a metal, it went from 0.8 to 1.9 N/m with the mesh and the thickness.", "The moments are sizes, for each element's outermost atoms, however deep those lie. Each is within a sphere whose radius is about 0.4 of its atom's shortest bond, so a change in that bond at the face changes the value by that alone.", "The cut leaves half of one plane on each side, and a face that ends in a whole plane can have very different values.", "The cut breaks 26.3 Co–Al (2.56 Å), 19.8 Co–Co (2.96 Å), 19.8 Ta–Al (2.96 Å) and 13.2 Co–Ta (2.56 Å) bonds per nm², for the two new faces together.", "The slab is bare and stoichiometric. A learned potential (PET-OMat) chose its cut and starting positions, from which r²SCAN relaxed it. A reconstruction may have been missed, and no other thickness was tried.", "The values leave out spin–orbit coupling.", "The remaining notes are on the crystal's structure and ground state.", "r²SCAN can give a metal moments that are too large, or that the real one lacks, and can choose the wrong order."], "structure": {"cell": {"a": 5.921}, "sites": [["Co", "8c", 0.25, 0.25, 0.25], ["Ta", "4a", 0, 0, 0], ["Al", "4b", 0.5, 0.5, 0.5]], "relaxed_in": "r²SCAN", "starting_structure": "a calculated one from the Materials Project", "slab": {"atoms": 24, "thickness_A": 10.3, "surface_cell": {"a": 4.19, "b": 7.25, "gamma": 90.0}}}, "values": {"surface_energy_J_per_m2": 3.11, "work_function_eV": 4.54, "tensile_surface_stress_averaged_over_directions_N_per_m": 1.8, "outer_atoms_move_out_from_slab_middle_A": {"Al": -0.15}, "moment_within_spheres_of_topmost_atoms_μB": {"Co": 1.2}, "their_moment_within_spheres_in_the_crystal_μB": {"Co": 1.18}}, "ground_state": {"method": "r²SCAN", "program": "dft", "energy_above_hull_meV_per_atom": 0, "magnetic_order": "ferromagnetic"}, "notes_on_the_results": {"notes": ["Another cut of this face gives 3.03 J/m², as the mean of its two sides."]}, "run_times": {"this_property": ["The learned potential PET-OMat, first guess at the structure, which DFT may not use (4 atoms): 9 s on 4 vCPUs (Intel Xeon).", "The learned potential PET-OMat, screening and relaxations of candidate slabs, 3 runs (at most 96 atoms): from 21 s (1 face) to 75 s (7 faces) on 16 vCPUs (AMD EPYC), summing to 2.0 min.", "r²SCAN relaxation in a fixed cell (20 atoms, 63 k-points, spin-polarised, cell with vacuum, 5 steps): 69 s on 4 vCPUs (Intel Xeon 6975P-C).", "r²SCAN relaxation in a fixed cell, 4 runs (spin-polarised, cell with vacuum): from 24 s (12 atoms, 81 k-points, 6 steps) to 80 s (32 atoms, 49 k-points, 5 steps) on 16 vCPUs (AMD EPYC), summing to 3.1 min.", "r²SCAN single point, 5 runs (spin-polarised): from 43 s (4 atoms, 3,211 k-points) to 3.7 min (8 atoms, 1,976 k-points) on 4 vCPUs, summing to 8.7 min.", "r²SCAN single point, 5 runs (spin-polarised): from 24 s (8 atoms, 2,200 k-points) to 2.5 min (32 atoms, 100 k-points, cell with vacuum) on 16 vCPUs (AMD EPYC), summing to 4.8 min.", "Together these used 3.3 vCPU-hours.", "These runs were for 5 cuts of its faces together."]}}